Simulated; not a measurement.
{"formula": "Bi2O2Se", "space_group": "I4/mmm", "property": "formation and cohesive energy", "units": {"formation energy": "eV per atom", "cohesive energy": "eV per atom"}, "notes": ["These energies are for 0 K, without zero-point motion, and without spin–orbit coupling unless their method names it.", "The starting structure is a calculated one from the Materials Project, with 5 atoms in the primitive cell.", "A method without structure_from relaxed the crystal itself. Its time sums all of its runs on this crystal, with any search of magnetic orders. A method with structure_from starts from that ground state, whose runs its time leaves out, and so does one with relaxed_again_from, which then relaxes the crystal by its own method. Runs on elements and free atoms, which many crystals share, are mostly left out too. Machines differ, so like runs' times can differ severalfold. K-points are counted before symmetry."], "calculated": {"the local density approximation": [{"method": "LDA", "program": "our DFT code", "notes": ["Its PAW files were made for PBE, and in tests two programs' LDA formation energies typically differed by 0.01 eV per atom, and by 0.02 in oxides."], "values": {"formation energy": -1.172}, "vCPU_hours": 0.039, "longest_run": "Our DFT code, LDA relaxation (5 atoms, 400 k-points, 4 steps): 16 s on 4 vCPUs (Intel Xeon)"}], "GGAs": [{"method": "BLYP", "program": "our DFT code", "values": {"formation energy": -0.891}, "vCPU_hours": 0.036, "longest_run": "Our DFT code, BLYP relaxation (5 atoms, 243 k-points, 9 steps): 10 s on 4 vCPUs (AMD EPYC)"}, {"method": "PBE", "program": "VASP 6.6.1", "values": {"formation energy": -0.947}}, {"method": "PBE", "program": "our DFT code", "values": {"formation energy": -0.952}, "vCPU_hours": 0.033, "longest_run": "Our DFT code, PBE single point (5 atoms, 100 k-points, spin-polarised): 8 s on 4 vCPUs (Intel Xeon)"}, {"method": "PBEsol", "program": "our DFT code", "values": {"formation energy": -1.028}, "vCPU_hours": 0.027, "longest_run": "Our DFT code, PBEsol relaxation (5 atoms, 243 k-points, 7 steps): 7 s on 4 vCPUs (AMD EPYC)"}, {"method": "PBEsol", "program": "VASP 6.6.1", "values": {"formation energy": -1.024}}, {"method": "revPBE", "program": "our DFT code", "values": {"formation energy": -0.83}, "vCPU_hours": 0.033, "longest_run": "Our DFT code, revPBE relaxation (5 atoms, 243 k-points, 9 steps): 11 s on 4 vCPUs (AMD EPYC)"}, {"method": "RPBE", "program": "our DFT code", "values": {"formation energy": -0.815}, "vCPU_hours": 0.03, "longest_run": "Our DFT code, RPBE relaxation (5 atoms, 243 k-points, 9 steps): 11 s on 4 vCPUs (AMD EPYC)"}], "GGAs with dispersion forces": [{"method": "BEEF-vdW", "program": "VASP 6.6.1", "values": {"formation energy": -0.973}}, {"method": "optB86b-vdW", "program": "VASP 6.6.1", "values": {"formation energy": -1.082}}, {"method": "optB88-vdW", "program": "VASP 6.6.1", "values": {"formation energy": -1.1}}, {"method": "PBE+D3", "program": "our DFT code", "values": {"formation energy": -1.043}, "vCPU_hours": 0.026, "longest_run": "Our DFT code, PBE+D3 relaxation (5 atoms, 400 k-points, 4 steps): 7 s on 4 vCPUs (AMD EPYC)"}, {"method": "rev-vdW-DF2", "program": "VASP 6.6.1", "values": {"formation energy": -1.066}}, {"method": "revPBE+D3", "program": "our DFT code", "values": {"formation energy": -1.02}, "vCPU_hours": 0.039, "longest_run": "Our DFT code, revPBE+D3 single point (5 atoms, 100 k-points, spin-polarised): 10 s on 4 vCPUs (Intel Xeon)"}, {"method": "rVV10", "program": "VASP 6.6.1", "values": {"formation energy": -1.084}}, {"method": "vdW-DF-cx", "program": "VASP 6.6.1", "values": {"formation energy": -1.06}}, {"method": "vdW-DF2", "program": "VASP 6.6.1", "values": {"formation energy": -1.052}}, {"method": "vdW-DF3-opt2", "program": "VASP 6.6.1", "values": {"formation energy": -1.089}}], "meta-GGAs": [{"method": "LAK", "program": "VASP 6.6.1", "values": {"formation energy": -0.995}}, {"method": "MS2", "program": "VASP 6.6.1", "values": {"formation energy": -0.993}}, {"method": "revTPSS", "program": "VASP 6.6.1", "notes": ["In our tests this functional took one or more elements, which it isn't run on, to energies that seem too low by over 0.1 eV per atom. A compound could do the same."], "values": {"formation energy": -1.058}}, {"method": "r²SCAN", "program": "our DFT code", "values": {"formation energy": -1.048, "cohesive energy": 3.6}, "vCPU_hours": 0.042, "longest_run": "Our DFT code, r²SCAN relaxation (5 atoms, 400 k-points, 2 steps): 12 s on 4 vCPUs (Intel Xeon)"}, {"method": "r²SCAN", "program": "VASP 6.6.1", "values": {"formation energy": -1.046, "cohesive energy": 3.58}}, {"method": "r²SCAN+D3", "program": "our DFT code", "values": {"formation energy": -1.097}, "vCPU_hours": 0.049, "longest_run": "Our DFT code, r²SCAN+D3 relaxation (5 atoms, 243 k-points, 6 steps): 26 s on 4 vCPUs (Intel Xeon)"}, {"method": "r²SCAN+D4", "program": "our DFT code", "values": {"formation energy": -1.098}, "vCPU_hours": 0.046, "longest_run": "Our DFT code, r²SCAN+D4 single point with band energies (5 atoms, 243 k-points, bands at 129 k-points): 13 s on 4 vCPUs (Intel Xeon)"}, {"method": "r²SCAN+rVV10", "program": "our DFT code", "values": {"formation energy": -1.115, "cohesive energy": 3.81}, "vCPU_hours": 0.15, "longest_run": "Our DFT code, r²SCAN+rVV10 relaxation (5 atoms, 400 k-points, 4 steps): 48 s on 4 vCPUs (Intel Xeon)"}, {"method": "SCAN", "program": "VASP 6.6.1", "values": {"formation energy": -0.896}}, {"method": "r²SCAN+rVV10, corrected for spin–orbit coupling", "program": "our DFT code", "structure_from": "r²SCAN+rVV10", "spin_orbit_shift_from": {"formation energy": "r²SCAN+rVV10+SOC in our DFT code"}, "values": {"formation energy": -0.94}, "vCPU_hours": 0.15, "longest_run": "Our DFT code, r²SCAN+rVV10+SOC single point with band energies (5 atoms, 147 k-points, with a search for the band edges over many further k-points): 30 s on 16 vCPUs (Intel Xeon)"}, {"method": "r²SCAN, corrected for spin–orbit coupling", "program": "our DFT code", "structure_from": "r²SCAN", "spin_orbit_shift_from": {"formation energy": "r²SCAN+SOC in our DFT code"}, "values": {"formation energy": -0.87}, "vCPU_hours": 0.081, "longest_run": "Our DFT code, r²SCAN+SOC single point with band energies (5 atoms, 147 k-points, bands at 9 k-points): 21 s on 4 vCPUs (Intel Xeon)"}], "hybrid functionals": [{"method": "B3LYP", "program": "our DFT code", "values": {"formation energy": -0.884}, "vCPU_hours": 8.2, "longest_run": "Our DFT code, B3LYP single point with band energies (5 atoms, 147 k-points, bands at 5 k-points): 14 min on 16 vCPUs (Intel Xeon)"}, {"method": "HSE06", "program": "our DFT code", "values": {"formation energy": -0.901}, "vCPU_hours": 5.2, "longest_run": "Our DFT code, HSE06 relaxation (5 atoms, 147 k-points, 6 steps): 18 min on 16 vCPUs (Intel Xeon)"}, {"method": "HSE06", "program": "VASP 6.6.1", "values": {"formation energy": -0.899}}, {"method": "HSE06+D3", "program": "our DFT code", "values": {"formation energy": -1.008}, "vCPU_hours": 0.92, "longest_run": "Our DFT code, HSE06+D3 relaxation (5 atoms, 147 k-points, 7 steps): 1.7 min on 16 vCPUs (AMD EPYC)"}, {"method": "HSEsol", "program": "our DFT code", "values": {"formation energy": -0.972}, "vCPU_hours": 1.8, "longest_run": "Our DFT code, HSEsol single point with band energies (5 atoms, 147 k-points, bands at 5 k-points): 4.2 min on 16 vCPUs (AMD EPYC)"}, {"method": "PBE0", "program": "our DFT code", "values": {"formation energy": -0.917}, "vCPU_hours": 2.7, "longest_run": "Our DFT code, PBE0 relaxation (5 atoms, 147 k-points, 6 steps): 9.3 min on 16 vCPUs (Intel Xeon)"}, {"method": "r²SCAN0", "program": "our DFT code", "values": {"formation energy": -0.963}, "vCPU_hours": 0.86, "longest_run": "Our DFT code, r²SCAN0 relaxation (5 atoms, 147 k-points, 6 steps): 83 s on 16 vCPUs (AMD EPYC)"}, {"method": "r²SCANh", "program": "our DFT code", "values": {"formation energy": -1.014}, "vCPU_hours": 2.2, "longest_run": "Our DFT code, r²SCANh relaxation (5 atoms, 147 k-points, 6 steps): 6.9 min on 16 vCPUs (AMD EPYC)"}, {"method": "HSE06, corrected for spin–orbit coupling", "program": "our DFT code", "structure_from": "HSE06", "spin_orbit_shift_from": {"formation energy": "r²SCAN+SOC in our DFT code"}, "values": {"formation energy": -0.722}, "vCPU_hours": 0.42, "longest_run": "Our DFT code, HSE06+SOC single point with band energies (5 atoms, 75 k-points, bands at 1 k-point): 62 s on 16 vCPUs (Intel Xeon)"}]}, "without_a_value": [{"methods": ["AM05 in VASP"], "why": "It ran, and gave no value of this that we count. Its report says: Elemental O couldn't be calculated in AM05, so there is no formation energy."}, {"methods": ["r²SCAN in ABINIT"]}, {"methods": ["r²SCAN-L in VASP"], "why": "Our set-up doesn't run it."}, {"methods": ["OFR2 in VASP"], "why": "Our set-up doesn't run it."}]}